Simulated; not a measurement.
{"formula": "Cu2CoSnS4", "space_group": "I-42m", "property": "the gap and the moments in HISS, a hybrid with two range separations", "method": {"name": "a middle-range hybrid, starting from the crystal as relaxed in r²SCAN", "program": "dft", "run_in": "HISS", "in_general": "HISS has exact exchange only at middle range (Lucero et al., 2012). Spin–orbit coupling and zero-point motion are left out. Allowing for those, in our tests it usually beat HSE06 in main-group semiconductors above 1.5 eV (tetrahedral ones mostly within 0.3), copper and silver halides, and wide-gap ionic crystals, though there it stays too narrow. Narrower gaps were too wide, and transition-metal oxides' by up to 3 eV. The DFT code gives the levels and the moments, and our own scripts find the band edges among them.", "caveats": ["The authors of HISS fitted its three parameters partly to the band gaps of a small set of solids, and this crystal may have been among them."]}, "notes": ["The DFT code calculated the crystal as relaxed in r²SCAN, with no atom moved and in its magnetic order, in HISS, which has exact exchange only at middle range, on PBE: at most 36%, where two electrons are 0.8 Å apart, and none where they meet or are far apart."], "structure": {"cell": {"a": 5.382, "c": 10.712}, "sites": [["Cu", "4d", 0, 0.5, 0.25], ["Co", "2a", 0, 0, 0], ["Sn", "2b", 0, 0, 0.5], ["S", "8i", 0.2369, 0.2369, 0.1315]], "relaxed_in": "r²SCAN", "starting_structure": "a measured one from the Crystallography Open Database"}, "values": {"band_gap_by_HISS_in_eV": 2.0, "excess_of_the_least_direct_gap_over_the_band_gap_by_HISS_in_eV": 0}, "notes_on_the_results": {"notes": ["Band gap (HISS): 2.00 eV, direct. That is in the zone of the magnetic cell, which is twice as large as the crystal's primitive cell and folds its bands. r²SCAN's own gap is 0.69 eV, and its least direct gap is 0.78 eV.", "Moments in HISS: Co 2.52 (2.25 before) μB, with a net moment of 0.00 μB per formula unit."]}, "run_times": {"this_calculation": ["HISS single point with band energies (16 atoms, 24 k-points, bands at 8 k-points, spin-polarised): 8.2 min on 16 vCPUs (Intel Xeon)."]}}